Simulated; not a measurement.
{"formula": "Rh2Ga13", "space_group": "P-1", "property": "plasma frequency and Fermi velocity", "method": {"name": "r²SCAN", "program": "The DFT code and BoltzTraP2 26.3.1", "known_error": "In our tests on 28 metals, its plasma frequencies missed the measured ones by 13% in the median and were mostly too high, most of all in the magnets Fe and FeSn, at 1.7 and 2.6 times the measured."}, "notes": ["BoltzTraP2 interpolated the bands from 9919 irreducible k-points. The sums over the Fermi surface are at 300 K, without spin–orbit coupling. The plasma frequency is Drude's, unscreened. All electrons are taken to have one mean free path λ, which isn't calculated. Correlations that make electrons heavier are left out."], "structure": {"cell": {"a": 5.235, "b": 6.625, "c": 7.8, "alpha": 76.08, "beta": 83.28, "gamma": 90.37}, "sites": [["Rh", "2i", 0.212, 0.0838, 0.6914], ["Ga", "1a", 0, 0, 0], ["Ga", "2i", 0.0326, 0.207, 0.3956], ["Ga", "2i", 0.2219, 0.4643, 0.0993], ["Ga", "2i", 0.2597, 0.7811, 0.2716], ["Ga", "2i", 0.2515, 0.4341, 0.7545], ["Ga", "2i", 0.4636, 0.7808, 0.5783], ["Ga", "2i", 0.4574, 0.838, 0.9149]], "relaxed_in": "r²SCAN", "starting_structure": "a calculated one from the Alexandria database"}, "values": {"plasma_frequency_eV": 3.86, "rms_fermi_velocity_1e5_m_per_s": 6.56, "resistivity_times_mean_free_path_1e-16_ohm_m2": 24.1, "lowest_plasma_frequency_eV": 2.48, "highest_plasma_frequency_eV": 5.0, "resistivity_times_mean_free_path_along_best_axis_1e-16_ohm_m2": 15.5, "resistivity_times_mean_free_path_along_worst_axis_1e-16_ohm_m2": 45.6}, "ground_state": {"method": "r²SCAN", "program": "dft", "energy_above_hull_meV_per_atom": 92, "magnetic_order": "none"}, "notes_on_the_results": {"notes": ["The plasma frequency is 5.00 eV at 19° from a, 3.69 at 19° from the normal to the ab plane and 2.48 at 8° from b, with a root mean square of 3.86. On their own k-mesh, these sums have 0.23 states per eV and atom at the Fermi level.", "The resistivity times λ is 15.5 × 10⁻¹⁶ Ω m² at 25° from a, 26.2 at 20° from [11−1] and 45.6 at 11° from b, with a harmonic mean of 24.1."]}, "run_times": {"this_property": ["r²SCAN single point with band energies, 15 runs (15 atoms, 180 k-points): from 27 s (bands at 158 k-points) to 3.7 min (bands at 1,654 k-points) on 16 vCPUs (Intel Xeon), summing to 25 min.", "BoltzTraP2, band interpolation and Boltzmann transport, 3 runs (15 atoms, 6 bands): from 6 s (158 irreducible k-points) to 13 s (1,156 irreducible k-points) on 4 vCPUs (AMD EPYC), summing to 28 s.", "BoltzTraP2, band interpolation and Boltzmann transport, 2 runs (15 atoms, 6 bands): 25 s (3,316 irreducible k-points) and 4.0 min (9,919 irreducible k-points) on 32 vCPUs (AMD EPYC).", "Together these used 8.9 vCPU-hours."]}}